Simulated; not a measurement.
{"step": "NH3* → NH2* + H*", "covered_by": "N(CH3)2*, 5 in the cell, or 4.5 a nm²", "face": "Mo(110)", "about": "Part of a network of reactions for the thermal atomic layer deposition of Mo on itself. The slab was cut from the crystal at rev-vdW-DF2's lattice (a = 3.149 Å), and is 6.7 Å thick, with its lowest 50% of atoms held. In rev-vdW-DF2's tests of this slab with Cl, CO and an adatom, a finer k-mesh than the energies' moved an energy of adsorption by up to 0.03 eV (1.5%), a wider cell (where the site was the same) by 0.02 eV (0.8%), and more held layers by 0.02 eV (0.9%), where the percentages are of those energies' mean size. ", "method": "Plane-wave PAW DFT in our DFT code. rev-vdW-DF2 made the structures and vibrations, from starts that learned potentials proposed, and r²SCAN+rVV10, optB88-vdW and RPBE are single points on those structures. optB88-vdW is close kin to rev-vdW-DF2, so their agreement shows little. RPBE has no dispersion, so it binds large fragments too weakly, to the slab and to each other. A star marks what is adsorbed. Energies are electronic, with no zero-point energy unless they say so. PET-MAD ran with D3 dispersion. The slab is Mo64, with its lowest 32 atoms held, in a cell of 1.12 nm² by 22.5 Å, with a dipole correction. Its k-mesh is 2×2 shifted for structures and 3×3 for energies, which are extrapolated from a Gaussian smearing of 0.2 eV. Each energy had a search for lower electronic states. rev-vdW-DF2's also tested for a magnet, and the other methods have spin only where it found one. In a bond or a structure the slab's atoms are marked (s) and the layer's (l), and z is from the slab's highest atom under the layer alone. Atoms count as bonded within 1.22 times the sum of their covalent radii plus 0.1 Å, and hollows of different stacking aren't told apart. Wavenumbers are with the slab held still, so by the reduced mass the stretch of a bond to one of its atoms is too low, by up to about half where that atom is much the lighter. The layer is held still too, so the stretch of a heavy atom's bond to one of its light atoms can be several times too low. The layer's copies are spectators, and whatever the equation names is added to them. Every structure has that same count, which stay whole on the slab but are arranged anew, and its energy is taken against the layer alone, as its own search arranged it, which needn't be the lowest way. What is added can squeeze the spectators into the rest of a small cell, which can cost more than on a wide face at this coverage. Only a metal atom that is added, bare or in a complex, may bond to spectators, and not if one of its ligands is their like. Any other bond to one counts as another species, and so as another step. Whether such a layer would form, or last at a process's temperature, isn't tested here. Each reactant and product is at its lowest found, in a cell of its own with the whole layer.", "the_layer_alone_in_rev-vdW-DF2": {"copies_by_their_bonds": {"N to 2 Mo": 3, "H to 1 Mo; N to 2 Mo": 2}}, "search": "The learned potential PET-MAD began 18 scans and 40 guesses with the bonds half made, tried tops in 64 further arrangements of the spectators, and refined the lowest. DFT tried 2 of its lowest paths, and a lower one may exist. Moves between sites, of the spectators too, are taken to be faster than the step.", "known_errors": ["Against 15 barriers of small molecules on Ru, Rh, Ir and NiAl, derived from measurements (three are those of functionals that match molecular beams, one of them RPBE), the mean absolute error was 0.41 eV (46% of the mean size) in rev-vdW-DF2, 0.50 (55%) in r²SCAN+rVV10, 0.35 (39%) in optB88-vdW and 0.16 (18%) in RPBE. On average rev-vdW-DF2 put the 7 from the gas 0.56 eV (77%) too low, the 5 splittings on the surface 0.29 eV (31%) too low and the 3 recombinations 0.28 eV (22%) too high. In rev-vdW-DF2, 29 differences between them of over 0.2 eV (0.87 on average) were 58% off, and 86% had the right sign. So rev-vdW-DF2 missed our pass mark (0.2 eV and 25%, with differences under 50% off and 85% right in sign). RPBE met it. Trends between faces are barely tested. No measured case had a halogen, a precursor or a large ligand, or was on Mo or a silicide.", "That check is of clean faces. Among spectators only two values were checked, water's binding among O on Ru and CO's barrier to burning among O on Rh (with 0.44 of a layer, against the measured 0.5), and the mean absolute error was 0.18 eV (20% of the mean size) in rev-vdW-DF2, 0.33 (37%) in r²SCAN+rVV10, 0.18 (21%) in optB88-vdW and 0.27 (30%) in RPBE. These are too few for a pass.", "A lower arrangement may exist. A fragment that is no step's reactant has seldom had such a start.", "Of 161 random states and tops on covered faces, a search twice as long from another seed found one lower by over 0.1 eV for 29 (18%), by 1.12 eV at most, and only a higher one for 25. It found one for 1 of the 2 that had none.", "In 14 random cases with no spin in the narrower cells, VASP's r²SCAN+rVV10 gave the saddles' heights over their two ends within 0.008 eV of this program's on average (1.0% of their mean size), and 0.04 eV at worst."], "outcome": "The top is a saddle that was converged on DFT's forces, with a negative curvature along its mode. DFT relaxations from its two sides gave the structures before and after it. Those could stop at 0.05 eV/Å, so either may be a shelf and no true minimum.", "top_above_the_reactants_eV": {"covered": {"rev-vdW-DF2": 0.69, "r²SCAN+rVV10": 0.69, "optB88-vdW": 0.76, "RPBE": 0.89, "range": "0.20 eV, 26% of their mean size (0.07 eV without RPBE)"}, "clean": {"rev-vdW-DF2": 0.76, "r²SCAN+rVV10": 0.78, "optB88-vdW": 0.82, "RPBE": 0.92}}, "top_above_the_free_molecule_eV": {"covered": {"rev-vdW-DF2": 0.19, "r²SCAN+rVV10": 0.12, "optB88-vdW": 0.19, "RPBE": 1.11, "range": "0.99 eV, 246% of their mean size (0.07 eV without RPBE)", "signs": "agree"}, "clean": {"rev-vdW-DF2": -0.35, "r²SCAN+rVV10": -0.44, "optB88-vdW": -0.3, "RPBE": 0.26}}, "top_above_the_products_eV": {"covered": {"rev-vdW-DF2": 1.74, "r²SCAN+rVV10": 1.86, "optB88-vdW": 1.77, "RPBE": 1.69, "range": "0.17 eV, 10% of their mean size (0.12 eV without RPBE)"}, "clean": {"rev-vdW-DF2": 1.59, "r²SCAN+rVV10": 1.68, "optB88-vdW": 1.64, "RPBE": 1.57}}, "reaction_energy_eV": {"covered": {"rev-vdW-DF2": -1.05, "r²SCAN+rVV10": -1.17, "optB88-vdW": -1.01, "RPBE": -0.79, "range": "0.38 eV, 38% of their mean size (0.16 eV without RPBE)", "signs": "agree"}, "clean": {"rev-vdW-DF2": -0.83, "r²SCAN+rVV10": -0.9, "optB88-vdW": -0.82, "RPBE": -0.65}}, "rise_of_the_top_from_the_clean_face_eV": {"rev-vdW-DF2": 0.54, "r²SCAN+rVV10": 0.56, "optB88-vdW": 0.5, "RPBE": 0.85, "range": "0.35 eV, 57% of their mean size (0.06 eV without RPBE)", "signs": "agree"}, "rates": {"about": "By transition-state theory, at kT/h over the highest in free energy of the top and the two sides, with no tunnelling, diffusion or count of equivalent paths. Where two fragments meet, a constant is per site, and is to be multiplied by both coverages. The adsorbate's atoms vibrate harmonically on a rigid slab, with imaginary modes and those under 50 cm⁻¹ raised to that, which understates the entropy of what is loosely bound. They leave out the layer's own vibrations and the entropy of its arrangements.", "°C": [200, 300, 400], "forward": {"rev-vdW-DF2_zero_point_change_to_the_top_eV": -0.16, "rev-vdW-DF2_prefactor_over_the_top_at_300_°C_per_s": "1.0e+12", "log10_rate_constant_per_s": {"rev-vdW-DF2": [6.4, 7.4, 8.1], "r²SCAN+rVV10": [6.4, 7.4, 8.1], "optB88-vdW": [5.6, 6.7, 7.5], "RPBE": [4.2, 5.6, 6.5], "range": [2.2, 1.8, 1.6], "range_without_RPBE": [0.8, 0.7, 0.6]}}, "backward": {"rev-vdW-DF2_zero_point_change_to_the_top_eV": -0.04, "rev-vdW-DF2_prefactor_over_the_top_at_300_°C_per_s": "1.5e+13", "log10_rate_constant_per_s": {"rev-vdW-DF2": [-5.0, -1.8, 0.5], "r²SCAN+rVV10": [-6.3, -2.8, -0.4], "optB88-vdW": [-5.3, -2.0, 0.3], "RPBE": [-4.4, -1.3, 0.9], "range": [1.9, 1.5, 1.3], "range_without_RPBE": [1.3, 1.0, 0.9]}}, "from_the_gas": {"about": "Of an ideal gas that is trapped at every collision, and then either leaves or takes this step, on 15 sites a nm². It assumes a free way to where the path begins, which may be a ready hole in the layer, so the real chance may be orders of magnitude lower.", "collisions_per_site_and_s_at_10_Pa": [20000.0, 18000.0, 16000.0], "log10_chance_per_collision_if_the_way_in_is_free": {"rev-vdW-DF2": [-4.5, -4.2, -4.0], "r²SCAN+rVV10": [-3.8, -3.6, -3.5], "optB88-vdW": [-4.6, -4.3, -4.0], "RPBE": [-14.3, -12.3, -10.9], "range": [10.5, 8.7, 7.4], "range_without_RPBE": [0.8, 0.7, 0.5]}}}, "in_rev-vdW-DF2": {"apart": {"NH3*": "N to 1 Mo", "H*": "H to 3 Mo", "NH2*": "N to 2 Mo"}, "along_the_path": {"before": {"eV_against_the_top_on_the_structures_mesh": -0.3, "parting_N1–H2_Å": 1.03, "bonded": "N to 1 Mo"}, "top": {"eV_against_the_top_on_the_structures_mesh": 0.0, "parting_N1–H2_Å": 1.3, "bonded": "N to 2 Mo; H to 1 Mo"}, "after": {"eV_against_the_top_on_the_structures_mesh": -1.68, "parting_N1–H2_Å": 2.91, "bonded": "N to 2 Mo; H to 3 Mo"}}, "at_the_top": {"bonds_to_the_slab_Å": {"N1–Mo(s)": [2.29, 2.36], "H2–Mo(s)": [1.91]}, "own_bonds_Å": {"N1–H2": 1.3, "N1–H3": 1.03, "N1–H4": 1.03}, "bader_charge_e": -0.3, "bader_charges_e": {"N1": -1.11, "H2": 0.08, "H3": 0.37, "H4": 0.36}, "work_function_eV": {"the_layer_alone": 3.08, "with_it": 2.95}, "wavenumbers_cm-1": "1207i 210 219 363 427 540 829 1032 1436 1599 3307 3382", "to_the_nearest_spectators_Å": ["H3–H(l) 1.84", "H4–H(l) 2.03", "H2–H(l) 2.58"], "structure_Å": "N1 0.00 0.00 1.59; H2 -1.06 0.73 1.38; H3 -0.51 -0.62 2.23; H4 0.72 0.49 2.14; Mo(s) 0.60 -1.17 -0.29; Mo(s) -0.41 1.35 -0.30; H(l) -1.13 -2.28 2.72; H(l) 2.51 -0.07 2.91; H(l) -3.02 0.50 3.04"}}, "notes": ["In RPBE the reactant lies above the free molecule at this structure, so barriers and rates from that state mean little there."], "doubts": ["The barrier to getting through the layer from the gas has no estimate here, and may be what limits this step."], "run_times": ["a search for a fragment's layers with the learned potential PET-MAD (136 atoms): 2,316 s on 16 vCPUs (AMD EPYC).", "anneals by molecular dynamics, and relaxations with a learned potential, and not DFT (109 atoms): 113 s on one shared H100.", "relaxations with a learned potential, and not DFT (109 atoms): 2 s on one shared H100.", "rev-vdW-DF2 relaxation of a slab in our DFT code, 5 runs (109 atoms): 74 to 244 s each on 16 vCPUs (AMD EPYC, Intel Xeon).", "rev-vdW-DF2 single point on a slab in our DFT code, with a search for lower electronic states, 4 runs (109 to 113 atoms): 26 to 389 s each on 16 vCPUs (AMD EPYC).", "a search for a fragment's poses with the learned potential PET-MAD (68 atoms): 48 s on 16 vCPUs (AMD EPYC).", "a search for a step's saddles with the learned potential PET-MAD, 2 runs (68 to 113 atoms): 505 to 1,406 s each on 16 vCPUs (AMD EPYC, Intel Xeon).", "a search for a fragment's poses among spectators with the learned potential PET-MAD (113 atoms): 473 s on 16 vCPUs (AMD EPYC).", "rev-vdW-DF2 search for a saddle and its ends in our DFT code, with the learned potential PET-MAD choosing the steps (113 atoms): 655 s on 16 vCPUs (AMD EPYC).", "r²SCAN+rVV10 single point on a slab in our DFT code, with a search for lower electronic states, 2 runs (109 to 113 atoms): 159 to 168 s each on 16 vCPUs (AMD EPYC).", "optB88-vdW single point on a slab in our DFT code, with a search for lower electronic states, 2 runs (109 to 113 atoms): 46 to 170 s each on 16 vCPUs (AMD EPYC, Intel Xeon).", "RPBE single point on a slab in our DFT code, with a search for lower electronic states, 2 runs (109 to 113 atoms): 48 to 58 s each on 16 vCPUs (AMD EPYC).", "rev-vdW-DF2 force constants of an adsorbate by finite differences in our DFT code (113 atoms): 432 s on 16 vCPUs (AMD EPYC)."]}